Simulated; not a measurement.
{"formula": "Eu3In2O7", "space_group": "Cmc2_1", "property": "Bader charges", "method": {"name": "r²SCAN, with Bader's analysis of the density", "program": "our DFT code", "known_error": "In our tests on over 100 crystals, our DFT code's and VASP's mean charges of an element differed by 0.01 e in the median, and by about 0.3 e at most, in perchlorates, where our DFT code's match a calculation with all the electrons."}, "notes": ["A Bader charge is not an oxidation state: in a salt it's usually smaller, and in an alloy it also counts how the atoms share the space.", "Our own script averages the atoms' charges, and gives any maximum of the density on a bond between two like atoms of a non-metal or metalloid to those atoms.", "Electrons between the atoms, as in an electride, count as an atom's unless the density has a maximum there.", "The remaining notes are on the crystal's structure and ground state.", "r²SCAN can make the volume of a compound of divalent Eu 5% too small. It also binds trivalent Eu too weakly, by about 0.6 eV for each Eu atom beyond its usual error, in our test against measurement.", "r²SCAN can choose the wrong magnetic order in a metal."], "caution": "The crystal's structure or ground state is in some doubt; see the notes after the results.", "structure": {"cell": {"a": 20.1, "b": 5.731, "c": 5.941}, "sites": [["Eu", "4a", 0, 0.2301, 0], ["Eu", "8b", 0.1893, 0.2405, 0.1201], ["In", "8b", 0.0997, 0.2574, 0.5595], ["O", "4a", 0, 0.3766, 0.6155], ["O", "8b", 0.0785, 0.0576, 0.2513], ["O", "8b", 0.1282, 0.4476, 0.8568], ["O", "8b", 0.2057, 0.144, 0.5123]], "relaxed_in": "r²SCAN", "starting_structure": "a guess, made by putting other elements into another crystal's structure, and relaxing or resizing it with learned potentials"}, "values": {"mean_charges_e": {"Eu": 1.93, "In": 1.92, "O": -1.38}, "mean_basin_volumes_Å3": {"Eu": 16.4, "In": 11.4, "O": 14.2}}, "ground_state": {"method": "r²SCAN", "program": "our DFT code", "energy_above_hull_meV_per_atom": 0, "magnetic_order": "ferromagnetic", "kind_of_order_is_decided_in_this_method": false}, "notes_on_the_results": {"notes": ["The remaining notes are on the crystal's structure and ground state.", "Its Eu has a moment of about 6 μB, which marks it as trivalent, or nearly so. The real trivalent ion has no moment in its ground state, since its orbital moment, which is left out here, cancels its spin. r²SCAN also puts its one empty majority-spin 4f level at or just above the Fermi level, which closes any real gap or makes it far too narrow.", "The magnetic order is undecided, since the lowest states are too close to rank with confidence.", "The ground state's Fermi level lies less than 0.1 eV above a gap of about 0.4 eV, with 2 electrons between them for every 24 atoms. r²SCAN puts europium's filled 4f states too high, which often closes a gap, and then makes its magnetic order unreliable. In that functional the crystal's electrons nearly fill whole bands, so the real one may well be a semiconductor."]}, "run_times": {"this_property": ["Our DFT code, r²SCAN single point with Bader charges (24 atoms, 280 k-points, spin-polarised): 16 min on 32 vCPUs (Intel Xeon)."]}}